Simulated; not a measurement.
{"material": "amorphous SiO₂/largely crystalline HfO₂ with an oxide layer of 50% Ac and 50% Zr", "family": "dipole layers between amorphous silica and largely crystalline hafnia", "design": {"dopant": "Zr", "codopant": "Ac", "share": 50}, "added_cations_1e14_per_cm2": {"Ac": 3.63, "Zr": 3.63}, "method": "Learned potentials made this structure. NEP89 quenched the two films, and PET-MAD relaxed them, and then, with every mass set to 25 u, melted the middle of the stack at 5000 K, held it at 3200 K for 4.5 ps, cooled it to 1400 K in 9 ps and then to 100 K, and relaxed it. r²SCAN at 500 eV (PAW, Γ point, dipole correction) then relaxed it for up to 12 steps, towards 0.12 eV/Å. Atoms tagged 0 stayed where the potentials put them, and those tagged 2 moved as one body. The undoped stacks' and crystalline oxides' values were calculated beforehand in the DFT code, with the same PAW files. A threshold shift is the vacuum step of a blank, which is the same stack with a layer of HfO₂, less this stack's.", "check_against_measurements": "This method missed its check: for six elements, differences between mean shifts were 0.32 V off, where 0.25 was allowed and predicting no change gives 0.44. That supports a large change's direction, and not its size. The other quantities are unchecked. No measured shift was compared for Ac. No measured shift was compared for Zr.", "limits": "There is no silicon channel, gate metal or fixed charge, and the layer was put at the interface by hand. The potentials have no explicit long-range electrostatics. PET-MAD's energies favour large dipoles more than r²SCAN's do, so it probably exaggerates differences between layers. The slab's free faces can set its gap. The melt's height is fixed by an assumed volume for each oxide, which the added thickness mostly repeats.", "note": "This is one small glass. Its step scatters from glass to glass by 0.6 to 1.2 V, depending on the layer, so only the mean of many is a prediction. A state's shares are as the DFT code divides it among the atoms, and another division would give other shares.", "zero_of_the_shifts": "The blank only adds HfO₂ to HfO₂, which should shift nothing, yet its vacuum step lies 0.26 ± 0.05 V from that of the stack with no layer, for an unknown cause. So the zero of these shifts is unsure by about that much, and those from the blank were mostly more negative than the measured ones.", "threshold_shift_of_all_cells_V": {"mean": -0.488, "standard_error": 0.071, "cells": 126, "mean_from_the_stack_with_no_layer": -0.225}, "r2SCAN": {"vacuum_step_hafnia_less_silica_eV": -1.025, "slab_gap_eV": 4.203, "highest_filled_state_shares": {"Si": 0.0, "O": 0.95, "Hf": 0.05, "Zr": 0.0, "Ac": 0.0}, "lowest_empty_state_shares": {"Si": 0.0, "O": 0.38, "Hf": 0.59, "Zr": 0.03, "Ac": 0.0}, "threshold_shift_V": -0.448, "largest_force_left_eV_per_angstrom": 0.209, "dopants": {"Ac": {"effective_coordination_number": 5.83, "oxygen_bond_angstrom": 2.566, "share_of_its_oxygens_on_Si": 0.71, "share_of_its_oxygens_on_Hf": 0.24}, "Zr": {"effective_coordination_number": 5.31, "oxygen_bond_angstrom": 2.087, "share_of_its_oxygens_on_Si": 0.18, "share_of_its_oxygens_on_Hf": 0.65}}, "Si_O_Si_bridges": 42, "oxygens_on_one_Si": 12, "O_O_bonds": 0}, "structure_from_the_learned_potentials": {"cell_angstrom": [10.5, 10.5, 29.0], "elements": "Si Si O O O O O Si O O Si O O O Si O O O Si O O Si Si O O O O Si O O O O Si O Si O Si O Si O O O O O Si O Si Si Si O O Si Si O O O O O O Si O O O O O Si O Si Si O Si O O O O Hf O Hf Hf Hf O O O O O O Hf Hf Hf O O O Hf Hf Hf O O O O O Hf O O O O Hf Hf O O Hf O Hf O O O Hf Hf O O O Hf Hf O O Hf O Hf Hf O Hf O Hf O O O O O O O O O O O O O Zr O O Zr Ac Ac O O Zr O Zr O Ac O O O Ac O O O O", "tags": "0001110101000000110010010001101100011110110111111000000001011011000101102221221221121121121221121121222211112222121212121211112221221111111122221111111111111111111111", "positions_angstrom": [[7.484, 8.54, 6.028], [7.099, 0.85, 6.016], [1.597, 6.34, 5.685], [5.654, 0.385, 11.868], [2.284, 0.912, 15.987], [7.021, 8.652, 11.141], [4.735, 9.194, 8.694], [0.396, 8.975, 12.945], [6.748, 2.186, 5.15], [10.159, 2.001, 11.068], [2.865, 2.581, 6.153], [6.34, 3.605, 7.26], [8.898, 7.745, 6.074], [1.711, 3.65, 5.716], [1.023, 4.974, 6.327], [5.766, 0.5, 6.916], [4.247, 7.694, 12.118], [9.174, 5.358, 12.057], [5.43, 6.338, 5.791], [4.28, 2.982, 5.512], [4.127, 3.969, 9.867], [6.027, 9.98, 8.166], [9.657, 0.68, 7.846], [10.022, 4.434, 9.606], [5.428, 6.012, 7.406], [2.886, 7.628, 7.642], [1.308, 4.886, 7.929], [9.011, 2.73, 15.523], [2.653, 8.638, 10.079], [9.919, 5.189, 6.135], [6.661, 0.22, 9.437], [1.291, 5.352, 12.815], [6.574, 5.019, 8.043], [10.076, 2.051, 8.641], [5.82, 3.424, 5.719], [1.735, 3.0, 10.045], [6.846, 10.2, 10.96], [5.393, 4.997, 12.101], [3.087, 8.689, 11.665], [6.456, 7.503, 5.362], [3.821, 1.383, 10.03], [0.725, 6.423, 10.501], [7.07, 8.876, 7.576], [1.874, 8.302, 12.722], [5.54, 4.184, 10.682], [6.461, 5.076, 9.648], [0.079, 6.128, 12.032], [4.145, 1.001, 11.59], [9.625, 0.424, 10.834], [3.097, 2.569, 7.752], [2.08, 8.963, 5.556], [1.762, 10.338, 6.386], [2.645, 7.499, 6.038], [8.332, 1.097, 7.036], [2.472, 10.2, 7.83], [7.482, 9.965, 5.216], [10.321, 6.966, 8.086], [3.173, 10.287, 11.992], [4.007, 6.961, 5.348], [0.402, 5.739, 9.063], [8.101, 4.024, 15.854], [2.395, 1.121, 5.632], [9.547, 10.335, 9.285], [3.933, 2.22, 12.603], [0.201, 0.15, 6.716], [9.241, 6.435, 6.964], [7.943, 5.784, 7.656], [0.12, 2.954, 9.79], [3.154, 8.936, 8.564], [0.114, 10.011, 11.712], [3.219, 2.736, 9.354], [5.884, 4.93, 5.064], [5.505, 4.098, 21.92], [5.508, 7.599, 21.913], [8.033, 0.605, 22.114], [0.242, 6.557, 18.957], [8.03, 7.603, 22.111], [4.249, 0.599, 23.497], [2.398, 0.66, 19.745], [9.499, 4.101, 23.509], [2.779, 7.596, 22.104], [2.217, 9.246, 20.307], [5.205, 8.862, 19.887], [0.258, 0.612, 21.916], [6.767, 2.522, 20.384], [1.809, 6.289, 20.128], [4.25, 4.097, 23.503], [6.88, 0.075, 16.308], [3.622, 7.627, 20.051], [5.539, 2.351, 23.877], [4.353, 5.812, 16.235], [0.254, 4.099, 21.926], [9.499, 7.602, 23.498], [5.92, 7.66, 15.918], [8.221, 4.019, 19.884], [3.099, 2.345, 23.932], [9.002, 10.224, 17.132], [7.003, 0.95, 18.269], [0.29, 9.354, 23.86], [2.735, 3.667, 14.778], [1.667, 9.35, 22.393], [0.257, 7.598, 21.916], [2.783, 0.602, 22.107], [3.1, 9.347, 23.918], [9.966, 4.696, 19.025], [5.617, 0.328, 19.631], [5.143, 3.7, 19.703], [4.266, 5.592, 19.567], [8.349, 5.857, 23.931], [9.502, 0.603, 23.501], [5.51, 0.609, 21.918], [1.663, 2.349, 22.406], [2.155, 3.562, 17.577], [5.538, 9.35, 23.865], [6.879, 4.006, 18.455], [6.915, 5.851, 22.402], [8.831, 0.346, 18.999], [8.03, 4.102, 22.123], [10.091, 2.281, 16.688], [3.1, 5.852, 23.929], [7.158, 7.685, 19.081], [6.918, 9.354, 22.401], [4.235, 1.924, 19.944], [7.897, 1.519, 15.278], [3.135, 5.54, 17.768], [9.22, 2.251, 19.469], [4.248, 7.596, 23.492], [1.662, 5.846, 22.405], [8.352, 9.352, 23.929], [0.532, 2.886, 18.52], [0.289, 5.854, 23.877], [6.915, 2.353, 22.408], [6.748, 6.496, 17.448], [9.108, 7.76, 18.876], [1.584, 2.449, 20.223], [5.379, 3.322, 15.216], [6.946, 9.075, 14.978], [6.336, 6.17, 14.624], [4.114, 8.323, 15.356], [3.438, 7.673, 18.093], [8.351, 2.352, 23.936], [5.538, 5.85, 23.869], [0.291, 2.349, 23.88], [2.779, 4.098, 22.12], [7.253, 5.876, 20.255], [3.361, 9.587, 16.697], [6.299, 8.977, 17.54], [7.532, 9.676, 20.076], [6.266, 4.616, 16.545], [1.373, 2.894, 13.067], [6.537, 2.494, 13.268], [1.435, 9.104, 16.862], [10.02, 7.596, 12.712], [0.367, 0.06, 16.227], [8.165, 0.495, 11.537], [3.638, 2.56, 16.141], [9.811, 2.809, 14.133], [3.633, 6.014, 13.794], [0.188, 9.781, 14.323], [4.949, 0.694, 16.066], [6.356, 2.869, 11.013], [7.27, 6.744, 12.416], [4.589, 3.7, 17.686], [0.701, 0.726, 18.52], [1.251, 6.176, 17.383], [3.834, 0.075, 18.451]]}, "structure_after_r2SCAN": {"cell_angstrom": [10.5, 10.5, 29.0], "elements": "Si Si O O O O O Si O O Si O O O Si O O O Si O O Si Si O O O O Si O O O O Si O Si O Si O Si O O O O O Si O Si Si Si O O Si Si O O O O O O Si O O O O O Si O Si Si O Si O O O O Hf O Hf Hf Hf O O O O O O Hf Hf Hf O O O Hf Hf Hf O O O O O Hf O O O O Hf Hf O O Hf O Hf O O O Hf Hf O O O Hf Hf O O Hf O Hf Hf O Hf O Hf O O O O O O O O O O O O O Zr O O Zr Ac Ac O O Zr O Zr O Ac O O O Ac O O O O", "tags": "0001110101000000110010010001101100011110110111111000000001011011000101102221221221121121121221121121222211112222121212121211112221221111111122221111111111111111111111", "positions_angstrom": [[7.484, 8.54, 6.028], [7.099, 0.85, 6.016], [1.597, 6.34, 5.685], [5.725, 0.498, 11.881], [2.402, 0.509, 15.601], [7.067, 8.764, 11.04], [4.735, 9.194, 8.694], [0.398, 8.765, 12.76], [6.748, 2.186, 5.15], [10.274, 1.896, 11.038], [2.865, 2.581, 6.153], [6.34, 3.605, 7.26], [8.898, 7.745, 6.074], [1.711, 3.65, 5.716], [1.023, 4.974, 6.327], [5.766, 0.5, 6.916], [4.311, 7.549, 11.992], [8.983, 5.196, 12.039], [5.43, 6.338, 5.791], [4.28, 2.982, 5.512], [4.139, 3.957, 9.816], [6.027, 9.98, 8.166], [9.657, 0.68, 7.846], [10.015, 4.375, 9.585], [5.428, 6.012, 7.406], [2.886, 7.628, 7.642], [1.308, 4.886, 7.929], [9.066, 2.259, 15.345], [2.645, 8.592, 10.053], [9.919, 5.189, 6.135], [6.653, 0.291, 9.394], [1.139, 5.1, 12.748], [6.574, 5.019, 8.043], [10.076, 2.051, 8.641], [5.82, 3.424, 5.719], [1.769, 2.992, 10.022], [6.861, 10.317, 10.931], [5.453, 4.905, 12.047], [3.16, 8.581, 11.611], [6.456, 7.503, 5.362], [3.837, 1.331, 10.013], [0.636, 6.339, 10.518], [7.07, 8.876, 7.576], [1.901, 8.157, 12.601], [5.558, 4.152, 10.608], [6.458, 5.112, 9.629], [-0.07, 5.902, 12.001], [4.181, 0.969, 11.594], [9.665, 0.352, 10.773], [3.097, 2.569, 7.752], [2.08, 8.963, 5.556], [1.762, 10.338, 6.386], [2.645, 7.499, 6.038], [8.332, 1.097, 7.036], [2.472, 10.2, 7.83], [7.482, 9.965, 5.216], [10.321, 6.966, 8.086], [3.321, 10.153, 11.982], [4.007, 6.961, 5.348], [0.375, 5.705, 9.055], [8.23, 3.562, 15.766], [2.395, 1.121, 5.632], [9.541, 10.293, 9.228], [3.719, 2.167, 12.521], [0.201, 0.15, 6.716], [9.241, 6.435, 6.964], [7.943, 5.784, 7.656], [0.168, 2.919, 9.787], [3.154, 8.936, 8.564], [0.11, 9.813, 11.543], [3.248, 2.695, 9.354], [5.884, 4.93, 5.064], [5.479, 3.542, 21.588], [5.481, 7.042, 21.582], [8.007, 0.049, 21.782], [0.253, 6.021, 18.56], [8.004, 7.047, 21.779], [4.222, 0.042, 23.166], [2.452, 0.108, 19.41], [9.472, 3.544, 23.178], [2.752, 7.039, 21.773], [2.234, 8.705, 19.977], [5.238, 8.28, 19.55], [0.232, 0.055, 21.584], [6.774, 1.961, 20.061], [1.773, 5.764, 19.775], [4.224, 3.54, 23.171], [6.976, -0.467, 15.917], [3.617, 7.065, 19.691], [5.512, 1.794, 23.545], [4.483, 5.398, 15.942], [0.228, 3.542, 21.594], [9.473, 7.045, 23.166], [5.925, 7.088, 15.784], [8.24, 3.46, 19.577], [3.073, 1.788, 23.6], [9.077, 9.739, 16.839], [7.024, 0.41, 17.935], [0.264, 8.797, 23.528], [2.787, 3.468, 14.791], [1.641, 8.793, 22.061], [0.23, 7.041, 21.584], [2.756, 0.045, 21.775], [3.074, 8.79, 23.586], [9.974, 4.166, 18.699], [5.641, -0.245, 19.266], [5.15, 3.153, 19.348], [4.234, 5.012, 19.233], [8.323, 5.3, 23.599], [9.476, 0.046, 23.169], [5.483, 0.052, 21.586], [1.637, 1.792, 22.074], [2.202, 3.104, 17.454], [5.512, 8.793, 23.533], [6.891, 3.466, 18.179], [6.889, 5.295, 22.071], [8.803, -0.19, 18.694], [8.004, 3.546, 21.791], [10.266, 1.821, 16.356], [3.074, 5.295, 23.597], [7.196, 7.148, 18.859], [6.891, 8.797, 22.07], [4.258, 1.366, 19.572], [7.972, 1.067, 15.076], [3.156, 5.0, 17.38], [9.242, 1.701, 19.138], [4.221, 7.04, 23.161], [1.636, 5.29, 22.073], [8.325, 8.796, 23.597], [0.594, 2.39, 18.279], [0.263, 5.297, 23.545], [6.888, 1.796, 22.076], [6.729, 5.962, 17.318], [9.141, 7.26, 18.591], [1.607, 1.873, 19.958], [5.567, 2.844, 14.872], [6.969, 8.453, 14.655], [6.604, 5.637, 14.57], [4.183, 7.838, 15.027], [3.49, 7.116, 17.763], [8.325, 1.795, 23.605], [5.512, 5.294, 23.538], [0.264, 1.792, 23.548], [2.753, 3.541, 21.788], [7.277, 5.318, 19.967], [3.453, 9.195, 16.274], [6.435, 8.476, 17.248], [7.522, 9.151, 19.792], [6.352, 4.137, 16.258], [1.38, 2.617, 13.081], [7.22, 2.876, 12.968], [1.554, 8.654, 16.47], [9.991, 7.41, 12.64], [0.461, -0.344, 16.008], [8.224, 0.567, 11.481], [3.852, 2.098, 15.729], [9.646, 2.516, 13.866], [3.54, 5.746, 13.554], [0.138, 9.599, 14.101], [5.056, 0.157, 15.748], [6.385, 2.821, 10.81], [7.155, 6.924, 12.439], [4.644, 3.19, 17.308], [0.819, 0.239, 18.173], [1.278, 5.685, 16.992], [3.882, -0.513, 18.118]]}, "run_times": ["melt and quench of 2 cells with the learned potential PET-MAD, 64 runs (166 atoms): 3,029 to 5,940 s each on 4 vCPUs (AMD EPYC, Intel Xeon).", "r²SCAN relaxation, 128 runs (166 atoms): 300 to 3,095 s each on 16 vCPUs (AMD EPYC, Intel Xeon).", "HSE06 single point, 4 runs (166 atoms): 790 to 1,558 s each on 16 vCPUs (AMD EPYC, Intel Xeon)."]}